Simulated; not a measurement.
{"material": "amorphous Ta₇₃Al₂₇ oxide", "family": "optical oxide films and glasses", "design": {"base": "Ta", "second": "Al", "second_percent": 27, "third": null, "third_percent": 0, "fourth": null, "fourth_percent": 0}, "nominal_atomic_percent": {"Al": 8.36, "O": 69.04, "Ta": 22.6}, "method": "One cell of this glass, which learned potentials quenched from the melt and DFT then relaxed. One cell's values scatter about the glass's. Springs kept the hot anions from pairing. So fast a quench leaves more disorder than a real glass has, and the composition may really crystallise or unmix. VASP then calculated the cells in r²SCAN+rVV10 at one k-point, without spin. A cell counts as relaxed if no force is over 0.15 eV/Å. A learned potential proposes how the ions follow a strain or a field, and directions in which it slides are pinned. That can leave one cell's modulus a fifth too high. The moduli are Voigt's averages, an upper bound. Neighbours are counted within 1.32 times the cation's usual distance to its three nearest anions, and their means are over the cations. The mean bond length averages each kind of bond's median. The formation energy is from the elements' crystals and molecules, whose runs had their own cutoff and k-meshes, with no correction. The electrons' responses are plain r²SCAN's. The spectrum is of independent electrons on a finer mesh, with the empty bands raised by HSE06's shift. Tauc's line is fitted where α is 30,000 to 200,000 per cm, and no gap is given where it ends well below the cells' lowest transitions. The index is at 633 nm, from ε∞ in a finite field, with that spectrum's dispersion.", "check_against_measurements": {"summary": "Against measurements on dense films and bulk glasses of oxides and oxynitrides, this method's mean error, and its root-mean-square error in a change, were: density 1% low and 5% (45 cases); Young's modulus 18% low and 21% (29 cases); index 1% high and 3% (34 cases); dielectric constant κ 3% low and 37% (76 cases); Tauc gap 13% low and 23% (31 cases, and 1 with no value). Over amorphous materials of all sorts, they were 1% high and 2% for 50 bond lengths, and 1% high and 13% for 53 coordination numbers. No formation energy or thermal conductivity was compared.", "properties": {"density": {"bar": "met", "least_change_taken_as_resolved": "12%"}, "Young's modulus": {"bar": "missed, with an error in a change of 21% (23% among films), against a bar of 11% and 64% for predicting no change", "least_change_taken_as_resolved": "26%"}, "refractive index": {"bar": "missed, with an error in a change of 4.1% among films, against a bar of 3.5% and 19% for predicting no change", "least_change_taken_as_resolved": "7%"}, "dielectric constant κ": {"bar": "missed, with an error in a change of 37% (45% among films), against a bar of 15% and 90% for predicting no change", "least_change_taken_as_resolved": "57%"}, "Tauc gap": {"bar": "missed, with an error in a change of 23%, against a bar of 9% and 39% for predicting no change", "least_change_taken_as_resolved": "26%"}, "mean bond length": {"bar": "missed, with an error in a change of 2.7% among films, against a bar of 2% and 22% for predicting no change", "least_change_taken_as_resolved": "4%"}, "mean coordination number": {"bar": "missed, with an error in a change of 13% (15% among films), against a bar of 10% and 69% for predicting no change", "least_change_taken_as_resolved": "17%"}}}, "atoms_in_the_cell": {"Al": 8, "O": 67, "Ta": 22}, "density_g_per_cm3": 6.926, "youngs_modulus_gpa": 97.148, "mean_coordination": 5.233, "mean_bond_length_angstrom": 1.912, "formation_energy_ev_per_atom": -3.07, "bulk_modulus_gpa": 88.353, "shear_modulus_gpa": 36.89, "failures": [], "structure_from_the_learned_potential": {"cubic_cell_side_angstrom": 10.908, "positions_angstrom": {"Al": [[4.239, 7.049, 5.571], [9.254, 6.764, 0.072], [0.844, 1.869, 10.436], [9.5, 7.533, 8.047], [0.011, 4.743, 3.459], [9.89, 9.867, 10.078], [5.738, 5.678, 10.204], [7.429, 10.838, 3.804]], "O": [[5.755, 0.287, 4.377], [3.266, 3.233, 7.868], [5.095, 1.609, 9.587], [2.504, 7.381, 5.851], [5.415, 8.512, 1.551], [8.586, 3.273, 5.036], [9.515, 8.033, 9.741], [6.537, 2.726, 1.284], [9.694, 5.807, 8.269], [6.684, 10.027, 10.647], [6.292, 3.767, 6.823], [0.357, 0.105, 2.504], [4.188, 5.659, 9.419], [3.114, 10.258, 5.262], [4.596, 0.226, 0.984], [0.378, 9.926, 8.956], [2.737, 3.434, 4.824], [0.323, 2.994, 3.679], [9.437, 7.697, 4.778], [7.982, 7.407, 1.079], [0.301, 3.227, 9.476], [7.59, 1.716, 10.045], [9.443, 0.803, 6.54], [4.005, 5.421, 6.515], [5.517, 5.62, 1.047], [10.887, 3.153, 6.445], [3.761, 3.773, 2.255], [9.414, 4.835, 2.663], [7.157, 6.195, 5.38], [8.628, 5.062, 0.112], [6.492, 7.197, 9.625], [6.468, 4.259, 9.561], [6.007, 9.973, 7.531], [10.507, 0.668, 10.843], [8.112, 8.283, 7.124], [4.51, 7.59, 7.626], [7.753, 10.068, 5.438], [2.101, 9.824, 0.156], [10.822, 6.889, 0.868], [9.208, 9.767, 0.895], [6.995, 1.351, 7.377], [4.416, 1.496, 6.499], [5.335, 3.707, 4.522], [2.91, 7.442, 1.109], [4.208, 9.068, 9.966], [9.031, 0.845, 3.731], [4.528, 6.289, 3.907], [0.759, 0.753, 5.118], [7.384, 0.247, 1.928], [9.26, 2.424, 1.445], [8.686, 10.386, 8.919], [6.994, 4.635, 3.087], [1.391, 5.234, 7.532], [0.811, 8.891, 4.202], [0.304, 5.75, 4.807], [1.394, 4.948, 2.32], [2.166, 7.856, 8.755], [10.852, 7.966, 7.023], [5.33, 8.528, 5.356], [1.801, 5.581, 10.037], [3.015, 9.566, 2.794], [1.52, 2.463, 1.039], [8.87, 3.394, 8.088], [7.453, 9.031, 3.329], [2.153, 1.107, 9.465], [2.7, 1.234, 3.238], [3.372, 10.504, 7.873]], "Ta": [[4.041, 3.516, 6.047], [7.995, 10.711, 7.285], [7.759, 8.067, 5.172], [2.893, 6.178, 8.238], [3.745, 9.359, 1.141], [5.547, 8.565, 8.808], [10.191, 1.898, 5.214], [4.854, 10.401, 5.772], [7.222, 2.886, 8.587], [1.601, 6.186, 0.824], [9.646, 0.555, 1.742], [2.155, 9.692, 9.199], [10.712, 4.235, 8.02], [7.084, 4.308, 5.194], [5.102, 4.984, 2.732], [0.665, 7.466, 5.417], [3.693, 1.477, 8.397], [7.221, 9.029, 1.344], [6.233, 1.067, 0.376], [2.122, 2.888, 2.731], [1.723, 10.537, 3.877], [8.207, 3.974, 1.548]]}}, "structure_relaxed_by_dft": {"cubic_cell_side_angstrom": 10.81, "positions_angstrom": {"Al": [[4.201, 7.022, 5.554], [9.261, 6.741, 0.062], [0.789, 1.928, 10.342], [9.411, 7.503, 7.921], [10.72, 4.692, 3.454], [9.829, 9.806, 9.991], [5.862, 5.613, 10.159], [7.306, 10.762, 3.75]], "O": [[5.654, 0.348, 4.331], [3.223, 3.297, 7.849], [5.026, 1.632, 9.527], [2.47, 7.352, 5.649], [5.387, 8.281, 1.5], [8.592, 3.282, 5.057], [9.475, 7.972, 9.617], [6.34, 2.699, 1.313], [9.522, 5.771, 7.961], [6.565, 9.811, 10.453], [6.127, 3.667, 6.763], [0.316, 0.177, 2.466], [4.257, 5.679, 9.527], [3.058, 10.165, 5.226], [4.55, 0.139, 0.995], [0.389, 9.865, 8.86], [2.693, 3.439, 4.735], [0.263, 2.945, 3.622], [9.306, 7.621, 4.712], [8.027, 7.319, 1.143], [0.248, 3.261, 9.371], [7.515, 1.637, 9.967], [9.372, 0.764, 6.501], [3.966, 5.4, 6.486], [6.009, 5.352, 1.102], [0.083, 3.086, 6.379], [3.687, 3.868, 2.148], [9.307, 4.907, 2.52], [7.066, 6.142, 5.451], [8.654, 5.064, 10.781], [6.574, 7.12, 9.557], [6.453, 4.176, 9.45], [5.924, 9.863, 7.481], [10.368, 0.726, 10.723], [8.014, 8.291, 7.062], [4.48, 7.515, 7.605], [7.656, 9.993, 5.352], [2.047, 9.654, 0.207], [0.031, 6.888, 0.811], [9.116, 9.702, 0.87], [6.872, 1.281, 7.246], [4.283, 1.525, 6.445], [5.263, 3.696, 4.467], [2.983, 7.246, 1.135], [4.13, 8.914, 9.9], [8.897, 0.871, 3.696], [4.562, 6.251, 3.874], [0.781, 0.698, 5.096], [7.291, 0.224, 1.87], [9.021, 2.486, 1.41], [8.602, 10.311, 8.869], [7.001, 4.522, 3.2], [1.386, 5.262, 7.473], [0.731, 8.792, 4.055], [0.188, 5.646, 4.846], [1.337, 4.924, 2.399], [2.124, 7.715, 8.706], [10.757, 8.01, 6.926], [5.298, 8.472, 5.309], [1.871, 5.373, 9.966], [3.028, 9.391, 2.831], [1.464, 2.524, 1.025], [8.781, 3.307, 7.947], [7.325, 8.956, 3.277], [2.104, 1.121, 9.448], [2.693, 1.214, 3.155], [3.356, 10.429, 7.833]], "Ta": [[3.985, 3.496, 6.001], [7.931, 10.554, 7.214], [7.621, 8.008, 5.093], [2.955, 6.06, 8.273], [3.713, 9.174, 1.154], [5.571, 8.505, 8.816], [10.117, 1.85, 5.165], [4.783, 10.345, 5.747], [7.149, 2.783, 8.472], [1.64, 6.037, 0.841], [9.488, 0.628, 1.698], [2.15, 9.558, 9.134], [10.622, 4.232, 7.869], [7.056, 4.27, 5.203], [5.11, 4.902, 2.757], [0.618, 7.4, 5.331], [3.596, 1.511, 8.366], [7.162, 8.906, 1.286], [6.12, 1.093, 0.387], [2.091, 2.894, 2.727], [1.682, 10.425, 3.78], [8.025, 4.105, 1.445]]}}, "run_times": ["melt and quench on the learned potential PET-MAD-S 1.6 (with VASP's single points, to correct its pressure), 6 runs (97 to 103 atoms): 4,974 to 9,202 s each on 4 vCPUs (AMD EPYC).", "r²SCAN+rVV10 relaxation in VASP, 6 runs (97 to 103 atoms): 317 to 1,463 s each on 16 vCPUs (AMD EPYC, Intel Xeon).", "r²SCAN response to a field in VASP, 4 runs (97 to 103 atoms): 1,115 to 1,754 s each on 16 vCPUs (AMD EPYC, Intel Xeon).", "r²SCAN+rVV10 force constants in VASP, 4 runs (97 to 103 atoms): 601 to 847 s each on 16 vCPUs (AMD EPYC, Intel Xeon).", "r²SCAN+rVV10 elastic constants in VASP, 6 runs (97 to 103 atoms): 662 to 1,397 s each on 16 vCPUs (AMD EPYC, Intel Xeon).", "HSE06 levels in VASP, 4 runs (97 to 103 atoms): 165 to 269 s each on 16 vCPUs (AMD EPYC, Intel Xeon).", "r²SCAN optical spectrum in VASP, 4 runs (97 to 103 atoms): 478 to 1,072 s each on 16 vCPUs (AMD EPYC, Intel Xeon)."]}